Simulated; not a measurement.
{"subject": "A step of wet etching: the Si–N bond of SiH(OH)₂–NHSiH₃, attacked in water by H₃PO₄ with H₃O⁺, with 3 further water molecules", "context": "The cluster is a free molecule that stands for one site of silicon nitride, with no lattice to hold it. The etchant is met in hot phosphoric acid. Clusters and etchants are crossed systematically, so this needn't be a workable etch, and one step's rate isn't a film's etch rate.", "cluster_smiles": "O[SiH:1](O)[NH:2][SiH3]", "etchant_smiles": "[OH:3]P(O)(O)=O.[OH3+]", "numbered_atoms": "1 is the centre, 2 leaves it, and 3 or an atom like it attacks. Protons on N, O, S and halogens are free to move, so the names are of the starting forms.", "total_charge": 1, "method": {"search": "A learned potential (OrbMol-v2), with a correction for the solvent that we fitted to DFT, searched at random for the complexes, intermediates and saddles, with protons passing directly or by way of the other molecules. It kept only paths on which the named etchant breaks the named bond, though a water may bind the centre too, and which leave the cluster's other bonds whole. So an attack by another of the molecules, on another bond or on a capping group may be faster. Most of that search ran on a quicker network that we taught to copy the potential, which then refined the lowest. All structures are closed shells, so no path by way of radicals, or of the solid's own electrons and holes, was searched.", "structures_and_vibrations": "B3LYP-D4 in PySCF, in a C-PCM continuum of water with SMD's radii (but at least 2 Å for metals), then converged the lowest candidates, followed each saddle downhill to both its ends by relaxations in short steps, and gave the vibrations, by differences of its forces. Its basis is def2-SVP on H to F, and def2-TZVP on heavier atoms without the main groups' f functions, with diffuse functions on N, chalcogens and halogens. Every structure, vibration and energy here is from DFT or beyond. ", "energies": "Final energies are single points by PySCF, in the def2-TZVPD basis with density fitting, in SMD's continuum of water at 25 °C, with SMD18's radii for Br and I and at least 2 Å for each metal. Elements past Kr have def2's scalar-relativistic core potentials, and there is no other relativity, no spin–orbit coupling and no counterpoise correction. The second continuum is C-PCM, with 1.2 times the van der Waals radii (1.32 Å for H, and at least 2.4 Å for metals) and no surface tensions. The values in a vacuum are on the same structures. There most ions with two or more negative charges don't bind their last electrons, which only the basis holds in. CCSD(T) is a composite estimate of its basis limit in a vacuum, with ωB97M-V's solvation energy added: Hartree–Fock in quadruple zeta, MP2's correlation extrapolated from triple and quadruple zeta (both by PySCF), and Psi4's DLPNO-CCSD(T) less its local MP2 in triple zeta, with its normal cut-offs, but for a tight one on pairs and looser ones on triples. The bases are jun-cc-pV(n+d)Z for H, B to F and Al to Cl, cc-pwCVnZ for the d block, and aug-cc-pwCVnZ less its highest diffuse shell for the heavier p block, with core potentials from Cu on. The d block's outer cores and the heavier p block's d shells are correlated, and other cores are frozen. On 14 small reactions of ours, the local approximation was 0.014 eV (0.6% of their mean size) from canonical CCSD(T) on average, and at most 0.04 eV (3%), and bound every complex a little too weakly.", "charges_and_bond_orders": "Charges, Wiberg's bond orders (both in intrinsic atomic orbitals) and frontier levels are ωB97M-V's in SMD. Atoms are numbered by their lines in that point's own structure, and angles are in degrees.", "free_energies": "A free energy adds to each method's energy the zero-point and thermal terms of a rigid rotor and harmonic oscillator, with Grimme's free-rotor entropy for soft modes, at 1 mol/L. Each state is the lowest arrangement that was found for it, with no symmetry number or entropy of conformers, so values are for one bond. Changes of conformer and of hydrogen bonds, the moves of protons away from an intermediate's centre or within the reactants' and products' complexes, and a metal's uptake of water are all taken to be fast.", "barriers_and_rates": "The barrier is the largest rise in free energy along the path, from the separate reactants, their complex, or any intermediate that is reached before that rise's top. B3LYP-D4, with estimated thermal terms, judges which minima off the path are so reached. But where such a minimum seemed deep enough to raise the barrier, and its way in lay within about 30 kJ/mol of that top, ωB97M-V at 25 °C settles it for all methods. Every method's barrier is along the path that is lowest by ωB97M-V, which needn't be its own lowest. Rates are Eyring's, with no tunnelling or recrossing. The continuum is that of pure water at 25 °C at every temperature, which is a rough stand-in for a hot or concentrated bath, and its own entropy is counted in the energy. Bringing molecules together costs a gas's entropy here, so a barrier from the separate reactants probably grows too fast with temperature, by roughly 15 kJ/mol in 100 K, and these rates give no reliable activation energy."}, "known_errors": "These calculations missed their check against measurements, in every method. On 31 measured rates of molecules in water, ωB97M-V's barriers are 13 kJ/mol (17%) off on average, which is over a hundredfold in rate. It orders 49 of 53 clearly different pairs of molecules' rates rightly, but its differences are about as far off as the measured ones are large. Against 19 etch rates of Si, Ge and their compounds, each taken as one site's barrier, it's 27 kJ/mol (30%) off, and orders only 16 of 21 clear pairs rightly, so it doesn't predict selectivities. Its 22 activation energies are 30 kJ/mol (51%) too low on average. No molecule tested an oxidation, fluoride's attack on Si, or any bond of Si or Ge but Si–O, and nothing tested HfO₂, ZrO₂, a low-k film or any III–V compound but AlN. For Si–N bonds, ωB97M-V's barriers are 38 kJ/mol (40%) too low on average against six etch rates of silicon nitride, and they wrongly make it faster than silica in dilute HF. In our own tests, three new searches in place of the one, with an earlier and less thorough way of following them up, moved 102 barriers by 4 kJ/mol (6%) on average, 13 of them by over 10, and by at most 26. Converging and vibrating the structures again in a triple-zeta basis on every atom moved 21 smaller cases' barriers by 1.2 kJ/mol (1.4%) on average, and by at most 4. The forces leave out the grid's response. Adding it, on a finer grid, moved 34 structures' free energies by 0.3 kJ/mol on average (0.4% of a typical barrier), and by at most 3.", "separate_reactants": {"about": "The zero of every level is the cluster alone at 1 mol/L, and the etchant together with its waters at 1 mol/L, each in the continuum. That leaves out the coming together of H₃PO₄ and H₃O⁺ from a dilute bath, whose free energy is +10 kJ/mol by ωB97M-V at 1 mol/L, from three waters round each. The etchant's waters are arranged as in a further search, for forms with fewer hydrogen bonds, whose softer vibrations lower the free energy. ", "cluster": {"centre": "Si2", "centre's_charge": 1.65, "centre's_neighbours": [{"atoms": "Si2–N4", "group": "NH(Si), which leaves", "length_ang": 1.708, "bond_order": 0.79, "charge": -1.21, "hydrogen_bonds_accepted": 0}, {"atoms": "Si2–O1", "group": "OH", "length_ang": 1.649, "bond_order": 0.76, "charge": -0.91, "hydrogen_bonds_accepted": 0, "angle_from_the_leaving_atom": 112}, {"atoms": "Si2–O3", "group": "OH", "length_ang": 1.65, "bond_order": 0.73, "charge": -0.92, "hydrogen_bonds_accepted": 0, "angle_from_the_leaving_atom": 103}, {"atoms": "Si2–H7", "group": "H", "length_ang": 1.475, "bond_order": 0.84, "charge": -0.22, "angle_from_the_leaving_atom": 116}], "highest_filled_eV": -9.888, "lowest_empty_eV": 0.871}, "etchant_with_its_waters": {"molecules": "H₄PO₄⁺ + 4 H₂O", "highest_filled_eV": -12.009, "imaginary_modes_counted_as_real_per_cm": ["22i"]}}, "mechanism": "associative: the centre takes a new group, and the bond breaks afterwards", "lowest_path_found": [{"point": "the reactants' complex", "molecules": "Si₂H₈NO₂⁺ + H₃PO₄ + 4 H₂O", "free_energy_at_25_C_kJ_per_mol": {"ωB97M-V": 25.4, "PBE0-D3(BJ)": 16.7, "r²SCAN-D4": 21.3, "LC-ωPBE-D3(BJ)": 25.6, "ωB97M-V in C-PCM": 30.5}, "energy_without_thermal_terms_by_ωB97M-V_kJ_per_mol": -69.2, "centre": "Si2", "centre's_charge": 1.65, "centre's_neighbours": [{"atoms": "Si2–N4", "group": "NH₂(Si), which leaves", "length_ang": 1.848, "bond_order": 0.54, "charge": -0.97, "hydrogen_bonds_accepted": 0}, {"atoms": "Si2–O1", "group": "OH", "length_ang": 1.615, "bond_order": 0.84, "charge": -0.91, "hydrogen_bonds_accepted": 0, "angle_from_the_leaving_atom": 107}, {"atoms": "Si2–O3", "group": "OH", "length_ang": 1.615, "bond_order": 0.83, "charge": -0.92, "hydrogen_bonds_accepted": 0, "angle_from_the_leaving_atom": 105}, {"atoms": "Si2–H16", "group": "H", "length_ang": 1.464, "bond_order": 0.89, "charge": -0.17, "angle_from_the_leaving_atom": 105}]}, {"point": "saddle 1", "what": "Between the two ends of its descents, Si2–O10 forms and H29 moves from O10 to O12.", "unstable_mode_per_cm": "505i", "that_mode_mostly_changes": ["O12–H29", "O10–H29"], "free_energy_at_25_C_kJ_per_mol": {"ωB97M-V": 26.3, "PBE0-D3(BJ)": 22.5, "r²SCAN-D4": 20.4, "LC-ωPBE-D3(BJ)": 25.7, "ωB97M-V in C-PCM": 32.3}, "energy_without_thermal_terms_by_ωB97M-V_kJ_per_mol": -56.0, "centre": "Si2", "centre's_charge": 1.6, "centre's_neighbours": [{"atoms": "Si2–N4", "group": "NH₂(Si), which leaves", "length_ang": 1.914, "bond_order": 0.48, "charge": -0.94, "hydrogen_bonds_accepted": 0}, {"atoms": "Si2–O1", "group": "OH", "length_ang": 1.632, "bond_order": 0.78, "charge": -0.91, "hydrogen_bonds_accepted": 0, "angle_from_the_leaving_atom": 92}, {"atoms": "Si2–O3", "group": "OH", "length_ang": 1.633, "bond_order": 0.79, "charge": -0.93, "hydrogen_bonds_accepted": 0, "angle_from_the_leaving_atom": 93}, {"atoms": "Si2–O10", "group": "OH(P)", "length_ang": 2.175, "bond_order": 0.26, "charge": -0.88, "hydrogen_bonds_accepted": 0, "angle_from_the_leaving_atom": 177}, {"atoms": "Si2–H16", "group": "H", "length_ang": 1.464, "bond_order": 0.83, "charge": -0.21, "angle_from_the_leaving_atom": 96}], "other_changing_bonds": [{"atoms": "O10–H29", "length_ang": 1.183, "bond_order": 0.44}, {"atoms": "O12–H29", "length_ang": 1.23, "bond_order": 0.39}]}, {"point": "intermediate 1", "what": "an adduct", "molecules": "Si₂H₁₁PNO₆⁺ + 4 H₂O", "free_energy_at_25_C_kJ_per_mol": {"ωB97M-V": 8.5, "PBE0-D3(BJ)": 5.0, "r²SCAN-D4": 3.6, "LC-ωPBE-D3(BJ)": 9.1, "ωB97M-V in C-PCM": 5.4}, "energy_without_thermal_terms_by_ωB97M-V_kJ_per_mol": -88.2, "centre": "Si2", "centre's_charge": 1.6, "centre's_neighbours": [{"atoms": "Si2–N4", "group": "NH₂(Si), which leaves", "length_ang": 1.998, "bond_order": 0.42, "charge": -0.94, "hydrogen_bonds_accepted": 0}, {"atoms": "Si2–O1", "group": "OH", "length_ang": 1.646, "bond_order": 0.76, "charge": -0.91, "hydrogen_bonds_accepted": 0, "angle_from_the_leaving_atom": 87}, {"atoms": "Si2–O3", "group": "OH", "length_ang": 1.673, "bond_order": 0.7, "charge": -0.87, "hydrogen_bonds_accepted": 1, "angle_from_the_leaving_atom": 92}, {"atoms": "Si2–O10", "group": "O(P)", "length_ang": 1.855, "bond_order": 0.45, "charge": -0.95, "hydrogen_bonds_accepted": 1, "angle_from_the_leaving_atom": 178}, {"atoms": "Si2–H16", "group": "H", "length_ang": 1.469, "bond_order": 0.82, "charge": -0.23, "angle_from_the_leaving_atom": 89}]}, {"point": "saddle 2", "what": "Between the two ends of its descents, Si2–N4 breaks.", "unstable_mode_per_cm": "75i", "that_mode_mostly_changes": ["Si2–N4"], "free_energy_at_25_C_kJ_per_mol": {"ωB97M-V": 18.0, "PBE0-D3(BJ)": 14.0, "r²SCAN-D4": 12.7, "LC-ωPBE-D3(BJ)": 20.6, "ωB97M-V in C-PCM": 26.7}, "energy_without_thermal_terms_by_ωB97M-V_kJ_per_mol": -76.4, "centre": "Si2", "centre's_charge": 1.66, "centre's_neighbours": [{"atoms": "Si2–N4", "group": "NH₂(Si), which leaves", "length_ang": 2.521, "bond_order": 0.19, "charge": -0.99, "hydrogen_bonds_accepted": 0}, {"atoms": "Si2–O1", "group": "OH", "length_ang": 1.648, "bond_order": 0.74, "charge": -0.87, "hydrogen_bonds_accepted": 1, "angle_from_the_leaving_atom": 84}, {"atoms": "Si2–O3", "group": "OH", "length_ang": 1.658, "bond_order": 0.71, "charge": -0.85, "hydrogen_bonds_accepted": 1, "angle_from_the_leaving_atom": 84}, {"atoms": "Si2–O10", "group": "O(P)", "length_ang": 1.689, "bond_order": 0.62, "charge": -0.97, "hydrogen_bonds_accepted": 0, "angle_from_the_leaving_atom": 175}, {"atoms": "Si2–H16", "group": "H", "length_ang": 1.458, "bond_order": 0.84, "charge": -0.2, "angle_from_the_leaving_atom": 76}]}, {"point": "the products' complex", "molecules": "SiH₅PO₆ + SiH₆N⁺ + 4 H₂O", "free_energy_at_25_C_kJ_per_mol": {"ωB97M-V": -43.0, "PBE0-D3(BJ)": -48.0, "r²SCAN-D4": -46.8, "LC-ωPBE-D3(BJ)": -41.4, "ωB97M-V in C-PCM": -43.6}, "energy_without_thermal_terms_by_ωB97M-V_kJ_per_mol": -135.6, "centre": "Si2", "centre's_charge": 1.71, "centre's_neighbours": [{"atoms": "Si2–N4", "group": "NH₃(Si), which leaves", "length_ang": 4.718, "bond_order": 0, "charge": -0.79, "hydrogen_bonds_accepted": 0}, {"atoms": "Si2–O1", "group": "OH", "length_ang": 1.615, "bond_order": 0.81, "charge": -0.93, "hydrogen_bonds_accepted": 0}, {"atoms": "Si2–O3", "group": "OH", "length_ang": 1.645, "bond_order": 0.74, "charge": -0.89, "hydrogen_bonds_accepted": 1}, {"atoms": "Si2–O8", "group": "O(P)", "length_ang": 1.66, "bond_order": 0.66, "charge": -0.97, "hydrogen_bonds_accepted": 0}, {"atoms": "Si2–H16", "group": "H", "length_ang": 1.467, "bond_order": 0.84, "charge": -0.21}]}], "barrier": {"at_25_C_kJ_per_mol": {"ωB97M-V": 26.3, "PBE0-D3(BJ)": 22.5, "r²SCAN-D4": 21.3, "LC-ωPBE-D3(BJ)": 25.7, "ωB97M-V in C-PCM": 32.3}, "range_over_the_methods_kJ_per_mol": 11.0, "that_range_as_percent_of_ωB97M-V's_barrier": 42, "by_ωB97M-V_it_runs": "from the separate reactants to saddle 1", "its_parts_by_ωB97M-V_kJ_per_mol": {"energy_in_a_vacuum": -28.4, "the_continuum": -27.6, "zero_point_energy": 18.7, "thermal_enthalpy": -6.9, "minus_T_times_entropy": 70.4}, "the_same_rise_by_the_structures'_B3LYP-D4_kJ_per_mol": 18.2}, "rates": [{"celsius": 25, "barrier_by_ωB97M-V_kJ_per_mol": 26.3, "log10_of_the_rate_per_second_with_1_mol_per_L_of_etchant_with_its_parts_together": {"ωB97M-V": 8.2, "PBE0-D3(BJ)": 8.8, "r²SCAN-D4": 9.1, "LC-ωPBE-D3(BJ)": 8.3, "ωB97M-V in C-PCM": 7.1}}, {"celsius": 80, "barrier_by_ωB97M-V_kJ_per_mol": 38.9, "log10_of_the_rate_per_second_with_1_mol_per_L_of_etchant_with_its_parts_together": {"ωB97M-V": 7.1, "PBE0-D3(BJ)": 7.7, "r²SCAN-D4": 7.8, "LC-ωPBE-D3(BJ)": 7.2, "ωB97M-V in C-PCM": 6.2}}, {"celsius": 160, "barrier_by_ωB97M-V_kJ_per_mol": 57.1, "log10_of_the_rate_per_second_with_1_mol_per_L_of_etchant_with_its_parts_together": {"ωB97M-V": 6.1, "PBE0-D3(BJ)": 6.5, "r²SCAN-D4": 6.6, "LC-ωPBE-D3(BJ)": 6.1, "ωB97M-V in C-PCM": 5.4}}], "other_minima": [{"point": "intermediate 2", "what": "an adduct", "molecules": "Si₂H₁₁PNO₆⁺ + 4 H₂O", "free_energy_at_25_C_kJ_per_mol": {"ωB97M-V": 14.5, "PBE0-D3(BJ)": 11.3, "r²SCAN-D4": 12.5, "LC-ωPBE-D3(BJ)": 12.4, "ωB97M-V in C-PCM": 26.7}, "energy_without_thermal_terms_by_ωB97M-V_kJ_per_mol": -90.0, "centre": "Si2", "centre's_charge": 1.6, "centre's_neighbours": [{"atoms": "Si2–N4", "group": "NH₂(Si), which leaves", "length_ang": 1.972, "bond_order": 0.44, "charge": -0.93, "hydrogen_bonds_accepted": 0}, {"atoms": "Si2–O1", "group": "OH₂", "length_ang": 1.849, "bond_order": 0.47, "charge": -0.72, "hydrogen_bonds_accepted": 0, "angle_from_the_leaving_atom": 179}, {"atoms": "Si2–O3", "group": "OH", "length_ang": 1.657, "bond_order": 0.74, "charge": -0.88, "hydrogen_bonds_accepted": 1, "angle_from_the_leaving_atom": 88}, {"atoms": "Si2–O9", "group": "O(P)", "length_ang": 1.677, "bond_order": 0.63, "charge": -0.97, "hydrogen_bonds_accepted": 0, "angle_from_the_leaving_atom": 87}, {"atoms": "Si2–H16", "group": "H", "length_ang": 1.466, "bond_order": 0.85, "charge": -0.19, "angle_from_the_leaving_atom": 90}]}], "ways_into_side_wells": [{"from": "intermediate 1", "to": "intermediate 2", "point": "saddle 3", "what": "Between the two ends of its descents, H28 moves from O12 to O1.", "unstable_mode_per_cm": "536i", "that_mode_mostly_changes": ["O1–H28", "O12–H28"], "free_energy_at_25_C_kJ_per_mol": {"ωB97M-V": 21.6, "PBE0-D3(BJ)": 13.7, "r²SCAN-D4": 14.0, "LC-ωPBE-D3(BJ)": 17.9, "ωB97M-V in C-PCM": 27.0}, "energy_without_thermal_terms_by_ωB97M-V_kJ_per_mol": -74.6, "centre": "Si2", "centre's_charge": 1.6, "centre's_neighbours": [{"atoms": "Si2–N4", "group": "NH₂(Si), which leaves", "length_ang": 1.988, "bond_order": 0.43, "charge": -0.94, "hydrogen_bonds_accepted": 0}, {"atoms": "Si2–O1", "group": "OH", "length_ang": 1.803, "bond_order": 0.52, "charge": -0.77, "hydrogen_bonds_accepted": 1, "angle_from_the_leaving_atom": 178}, {"atoms": "Si2–O3", "group": "OH", "length_ang": 1.668, "bond_order": 0.71, "charge": -0.87, "hydrogen_bonds_accepted": 1, "angle_from_the_leaving_atom": 87}, {"atoms": "Si2–O9", "group": "O(P)", "length_ang": 1.681, "bond_order": 0.63, "charge": -0.97, "hydrogen_bonds_accepted": 0, "angle_from_the_leaving_atom": 88}, {"atoms": "Si2–H16", "group": "H", "length_ang": 1.469, "bond_order": 0.84, "charge": -0.2, "angle_from_the_leaving_atom": 89}], "other_changing_bonds": [{"atoms": "O1–H28", "length_ang": 1.22, "bond_order": 0.4}, {"atoms": "O12–H28", "length_ang": 1.194, "bond_order": 0.43}]}], "net_reaction": {"about": "That bond's reaction with the neutral reagent, between separate molecules in the continuum with no explicit water, each at 1 mol/L but for water, which is pure. Against eight measured equilibria, ωB97M-V's net reactions are 28 kJ/mol (109%) too favourable for the four in which HF replaces a borate's OH, and 6 (47%) off on average for the rest.", "smiles": "O=P(O)(O)O + O[SiH](O)N[SiH3] >> N[SiH3] + O=P(O)(O)O[SiH](O)O", "free_energy_at_25_C_kJ_per_mol": {"ωB97M-V": -30.3, "PBE0-D3(BJ)": -27.8, "r²SCAN-D4": -31.1, "LC-ωPBE-D3(BJ)": -28.3, "CCSD(T)": -30.7, "ωB97M-V in C-PCM": -35.9}, "energy_without_thermal_terms_by_ωB97M-V_kJ_per_mol": -35.1}, "other_saddles_or_held_points": {"about": "These are the structures' own B3LYP-D4 energies, with no thermal terms, above the reactants' complex. None is on the paths above.", "list": [{"between": ["the products' complex", "intermediate 2"], "is_a_saddle": true, "energy_kJ_per_mol": 19.3, "changing_bonds_ang": ["O–H 1.52", "Si–N 2.50", "O–H 1.04"]}]}, "starts_in_the_search": 10012, "series": ["Si(OH)₂R–NHSiH₃, in which what changes is the group R on the centre", "SiH(OH)₂–NHSiH₃ with each etchant"], "structures_ang": {"the separate cluster": ["O 0.982 -0.563 -2.240", "Si -0.048 -0.750 -0.965", "O -1.412 0.172 -1.075", "N 0.648 -0.229 0.505", "Si -0.038 0.747 1.766", "H 1.426 0.293 -2.352", "H -0.391 -2.183 -1.034", "H -2.083 -0.057 -1.736", "H 1.610 -0.528 0.670", "H -1.376 0.244 2.165", "H -0.198 2.170 1.367", "H 0.881 0.684 2.928"], "the reactants' complex": ["O -0.478 2.683 0.394", "Si 1.026 2.548 0.966", "O 2.219 2.553 -0.123", "N 1.130 0.899 1.794", "Si 2.793 0.139 1.991", "O -0.439 -1.038 0.472", "P -0.238 -1.523 -1.022", "O -1.355 -0.823 -1.880", "O 1.155 -1.246 -1.447", "O -0.582 -3.042 -1.102", "O -2.873 -3.649 -0.102", "O -2.853 -1.330 1.442", "O 1.750 1.215 -2.343", "O -0.891 1.749 -2.088", "H -0.712 2.355 -0.518", "H 1.280 3.520 2.030", "H 2.125 2.063 -0.994", "H 0.672 0.965 2.718", "H 3.655 1.192 2.558", "H 2.604 -0.995 2.915", "H 3.208 -0.284 0.646", "H -1.370 -1.117 0.858", "H -1.254 0.177 -1.980", "H -1.490 -3.329 -0.718", "H -2.855 -4.448 0.447", "H 0.528 0.217 1.269", "H -3.003 -2.901 0.525", "H -3.483 -0.632 1.196", "H -2.904 -1.396 2.409", "H 1.618 0.265 -2.080", "H 2.355 1.222 -3.100", "H 0.046 1.705 -2.406", "H -1.384 2.285 -2.729"], "saddle 1": ["O 0.346 -1.530 0.903", "Si -0.051 -1.444 -0.678", "O -1.620 -1.418 -1.132", "N 0.087 -3.339 -0.902", "Si -0.639 -4.381 0.410", "O -1.076 3.022 -1.015", "P -1.304 1.698 -0.211", "O -1.163 2.190 1.270", "O -2.585 1.007 -0.532", "O -0.100 0.723 -0.492", "O 2.753 1.700 2.265", "O 2.162 1.544 -0.333", "O -1.779 3.020 -3.513", "O 0.306 0.567 2.650", "H 0.321 -0.744 1.500", "H 0.988 -1.106 -1.653", "H -2.121 -0.576 -0.991", "H -0.330 -3.580 -1.812", "H -0.919 -5.693 -0.211", "H -1.878 -3.729 0.867", "H 0.377 -4.495 1.471", "H -1.363 2.998 -1.990", "H -0.639 1.567 1.878", "H -2.744 3.024 -3.620", "H 2.240 2.422 -0.744", "H 2.881 2.594 2.622", "H 1.082 -3.584 -1.006", "H 2.419 1.650 0.628", "H 0.998 1.155 -0.411", "H 3.545 1.202 2.526", "H -1.483 2.217 -3.972", "H 1.212 0.962 2.661", "H 0.078 0.358 3.569"], "intermediate 1": ["O -0.584 -1.673 0.176", "Si -0.984 -0.870 -1.205", "O -2.521 -0.236 -1.388", "N -1.543 -2.638 -1.950", "Si -0.288 -3.938 -1.822", "O -1.366 1.503 1.658", "P -1.098 1.920 0.186", "O -2.473 2.239 -0.486", "O -0.287 3.216 0.124", "O -0.413 0.777 -0.573", "O 2.532 1.164 1.937", "O 2.443 0.941 -0.742", "O 1.397 3.602 1.887", "O 0.306 -0.257 2.405", "H -0.211 -1.177 0.938", "H -0.022 -0.746 -2.307", "H -3.266 -0.797 -1.648", "H -2.405 -2.957 -1.485", "H -0.513 -4.883 -2.936", "H -0.469 -4.601 -0.518", "H 1.031 -3.289 -1.947", "H -0.716 0.801 2.049", "H -2.822 1.406 -0.910", "H 0.456 3.400 0.888", "H 2.646 1.022 0.959", "H 3.394 0.995 2.347", "H -1.810 -2.498 -2.934", "H 2.738 0.104 -1.132", "H 1.466 0.911 -0.791", "H 1.904 2.748 1.973", "H 2.044 4.273 1.615", "H 1.196 0.186 2.344", "H 0.238 -0.649 3.289"], "saddle 2": ["O 1.079 -2.018 0.062", "Si -0.158 -1.061 -0.460", "O 0.275 0.340 -1.232", "N 0.343 -2.120 -2.692", "Si -0.821 -1.723 -3.955", "O -0.087 -0.929 3.426", "P -0.043 0.199 2.341", "O -1.129 1.188 2.887", "O 1.311 0.788 2.152", "O -0.634 -0.392 1.016", "O -2.301 2.739 1.087", "O 1.310 -2.969 2.673", "O 1.616 3.223 1.128", "O -0.217 2.807 -0.525", "H 1.612 -2.511 -0.578", "H -1.420 -1.684 -0.842", "H 0.727 0.306 -2.088", "H 1.313 -1.924 -2.965", "H -2.174 -1.982 -3.413", "H -0.625 -2.523 -5.190", "H -0.649 -0.286 -4.266", "H 0.496 -1.740 3.212", "H -1.568 1.792 2.218", "H 2.492 3.310 0.720", "H -2.577 3.610 1.418", "H -3.104 2.332 0.719", "H 0.313 -3.113 -2.437", "H 1.330 -2.745 1.715", "H 2.236 -2.942 2.963", "H -1.057 2.808 0.031", "H 1.598 2.325 1.561", "H -0.061 1.855 -0.821", "H 0.575 3.040 0.132"], "the products' complex": ["O -1.428 -0.524 1.593", "Si -1.927 -0.986 0.127", "O -1.592 -2.585 -0.066", "N 1.386 2.022 1.624", "Si 2.375 0.614 2.252", "O 0.496 1.751 -1.048", "P 0.346 0.334 -1.465", "O -1.063 -0.264 -1.092", "O 1.418 -0.551 -0.740", "O 0.468 0.166 -3.006", "O -1.359 2.026 2.300", "O 0.920 -3.088 -1.159", "O -1.713 3.144 -0.114", "O 0.531 -2.271 -3.771", "H -1.463 0.428 1.896", "H -3.335 -0.678 -0.141", "H -1.983 -3.237 0.536", "H 1.158 1.949 0.603", "H 3.529 0.485 1.346", "H 1.483 -0.554 2.249", "H 2.775 1.014 3.615", "H 0.452 2.097 2.092", "H -0.962 2.665 -0.535", "H 0.041 -3.142 -0.718", "H 1.339 -1.551 -0.871", "H -1.892 2.383 3.026", "H -1.621 2.517 1.474", "H 1.862 2.924 1.758", "H 1.463 -3.803 -0.792", "H 0.659 -2.736 -2.911", "H -2.503 2.845 -0.590", "H 0.462 -0.807 -3.357", "H -0.319 -2.588 -4.116"], "intermediate 2": ["O 1.844 -0.058 -1.612", "Si 0.198 -0.809 -1.229", "O 0.882 -1.976 -0.273", "N -1.558 -1.624 -0.853", "Si -3.006 -0.684 -1.414", "O 0.981 1.128 1.591", "P -0.040 1.729 0.547", "O -1.387 2.014 1.281", "O -0.368 0.570 -0.460", "O 0.513 2.938 -0.100", "O 1.537 2.316 -2.583", "O 3.449 0.410 0.355", "O 0.234 -1.254 2.400", "O -2.297 -0.113 2.422", "H 2.518 0.075 -0.856", "H -0.066 -0.915 -2.667", "H 1.850 -2.043 -0.250", "H -1.632 -1.798 0.159", "H -3.359 0.265 -0.347", "H -4.092 -1.655 -1.661", "H -2.609 -0.002 -2.662", "H 0.718 0.244 2.009", "H -1.802 1.203 1.754", "H -1.559 -2.562 -1.276", "H 2.773 0.698 1.001", "H 2.358 2.788 -2.793", "H 1.208 2.710 -1.739", "H 1.790 0.843 -2.091", "H 3.872 -0.369 0.749", "H 0.669 -1.686 3.152", "H 0.466 -1.776 1.603", "H -1.468 -0.637 2.516", "H -2.617 0.031 3.327"], "saddle 3": ["O 1.802 -0.307 -1.411", "Si 0.148 -0.724 -0.831", "O 0.709 -1.863 0.251", "N -1.680 -1.247 -0.248", "Si -2.024 -3.017 -0.200", "O 1.343 1.295 1.729", "P 0.254 1.924 0.785", "O -1.036 2.219 1.627", "O -0.167 0.815 -0.233", "O 0.768 3.156 0.146", "O 1.124 3.443 -2.511", "O 1.980 1.154 -3.325", "O 0.525 -0.935 2.872", "O -2.015 -0.042 2.465", "H 2.462 -0.032 -0.751", "H -0.254 -0.987 -2.219", "H 1.648 -2.096 0.180", "H -2.338 -0.770 -0.878", "H -1.277 -3.648 -1.307", "H -3.480 -3.199 -0.390", "H -1.599 -3.517 1.119", "H 1.070 0.475 2.252", "H -1.494 1.392 1.999", "H -1.874 -0.838 0.686", "H 1.651 2.079 -3.036", "H 0.269 3.677 -2.905", "H 0.953 3.351 -1.538", "H 1.919 0.428 -2.379", "H 2.905 1.249 -3.606", "H 0.613 -1.514 2.083", "H 1.016 -1.360 3.592", "H -1.209 -0.457 2.851", "H -2.713 -0.102 3.134"]}, "run_times": ["search by a learned potential (OrbMol-v2) plus a model of solvation (33 atoms): 744 s on 32 vCPUs (Intel Xeon).", "convergence of saddles, with the descents to their ends, by B3LYP-D4 in C-PCM water, in PySCF, 4 runs (33 atoms): 802 to 1,287 s each on 16 vCPUs (AMD EPYC, Intel Xeon).", "relaxation of the lowest candidates by B3LYP-D4 in C-PCM water, in PySCF, 5 runs (33 atoms): 162 to 789 s each on 16 vCPUs (AMD EPYC, Intel Xeon).", "vibrations by B3LYP-D4 in C-PCM water, in PySCF, 8 runs (33 atoms): 917 to 1,631 s each on 32 vCPUs (AMD EPYC, Intel Xeon).", "def2-TZVPD single points in PySCF, in four functionals in SMD water, and in ωB97M-V also in C-PCM and a vacuum, 9 runs (33 atoms): 764 to 1,310 s each on 8 vCPUs (AMD EPYC, Intel Xeon).", "search by a learned potential (OrbMol-v2) plus a model of solvation, 4 runs (12 to 21 atoms): 86 to 1,065 s each on 16 vCPUs (AMD EPYC, Intel Xeon).", "relaxation of the lowest candidates by B3LYP-D4 in C-PCM water, in PySCF, 4 runs (7 to 13 atoms): 19 to 200 s each on 4 vCPUs (AMD EPYC).", "vibrations by B3LYP-D4 in C-PCM water, in PySCF, 3 runs (7 to 12 atoms): 32 to 187 s each on 4 vCPUs (AMD EPYC).", "relaxation of the lowest candidates by B3LYP-D4 in C-PCM water, in PySCF, 2 runs (21 atoms): 169 to 338 s each on 8 vCPUs (AMD EPYC).", "vibrations by B3LYP-D4 in C-PCM water, in PySCF, 3 runs (13 to 21 atoms): 126 to 357 s each on 16 vCPUs (AMD EPYC, Intel Xeon).", "def2-TZVPD single points in PySCF, in four functionals in SMD water, and in ωB97M-V also in C-PCM and a vacuum, 6 runs (7 to 21 atoms): 45 to 501 s each on 4 vCPUs (AMD EPYC, Intel Xeon).", "search by a learned potential (OrbMol-v2) plus a model of solvation, 2 runs (7 to 8 atoms): 22 to 161 s each on 4 vCPUs (AMD EPYC)."]}